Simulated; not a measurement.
{"formula": "CsIn2Sn2Br7", "space_group": "Imm2", "property": "relaxed structure and formation energy", "method": {"name": "r²SCAN+rVV10", "program": "dft"}, "notes": ["The values with spin–orbit coupling rest on a further run, with no atom moved. All the others leave it out.", "The hull is built from a list of measured and predicted phases of these elements, in the same method. Most of those were relaxed by a learned potential and then loosely by DFT, which in a few left the potential's cell as it was.", "A label such as Br1 counts that element's sites, in the structure's order.", "The formation energy is relative to bcc Cs, fcc In, grey Sn and solid Br₂.", "Our list of phases has no other structure of this formula, so none was compared.", "The gap of a halide in r²SCAN+rVV10 is typically 25 to 35% too narrow, by our tests.", "With spin–orbit coupling a gap in r²SCAN+rVV10 is usually too narrow, so it needn't be nearer the real one than the gap without."], "structure": {"cell": {"a": 5.872, "b": 23.7, "c": 6.356}, "sites": [["Cs", "2a", 0, 0, 0], ["In", "4d", 0, 0.2842, 0.402], ["Sn", "4d", 0, 0.3825, 0.0128], ["Br", "2b", 0, 0.5, 0.1102], ["Br", "4d", 0, 0.1179, 0.5153], ["Br", "4d", 0, 0.2598, 0.8629], ["Br", "4d", 0, 0.4087, 0.6003]], "relaxed_in": "r²SCAN+rVV10", "before_relaxation": {"source": "a calculated one from the Alexandria database", "space_group": "Imm2", "cell": {"a": 5.88, "b": 25.152, "c": 6.561}, "sites": [["Cs", "2a", 0, 0, 0], ["In", "4d", 0, 0.2871, 0.447], ["Sn", "4d", 0, 0.3867, 0.0364], ["Br", "2b", 0, 0.5, 0.1297], ["Br", "4d", 0, 0.1149, 0.5768], ["Br", "4d", 0, 0.267, 0.911], ["Br", "4d", 0, 0.409, 0.6304]]}}, "values": {"formation_energy_eV_per_atom": -0.97, "energy_above_hull_meV_per_atom": 75, "cohesive_energy_eV_per_atom": 2.92, "band_gap_eV": 1.53, "gap_is_direct": true, "least_direct_gap_eV": 1.53, "density_g_per_cm3": 4.35, "volume_Å3_per_atom": 36.86, "magnetic_order": "none", "formation_energy_with_spin_orbit_eV_per_atom": -0.962, "band_gap_with_spin_orbit_eV": 1.38, "least_direct_gap_with_spin_orbit_eV": 1.38, "dimensions_of_bonding": 3, "is_polar": true, "nearest_neighbours_Å": {"Sn–Br": 2.69, "In–Br": 2.99, "Cs–Br": 3.7}, "neighbours": {"Cs": "10 Br at 3.70 to 4.30 Å [2 more Br at 4.86 Å]", "In": "5 Br at 2.99 to 3.48 Å and 1 Sn at 3.40 Å [1 more Br at 4.01 Å]", "Sn": "5 Br at 2.69 to 3.06 Å and 1 In at 3.40 Å", "Br1": "2 Sn at 2.85 Å (155° apart) and 2 Cs at 3.84 Å", "Br2": "2 Sn at 2.94 Å (179° apart) and 2 Cs at 4.16 and 4.30 Å", "Br3": "4 In (1 at 2.99, 2 at 3.13 and 1 at 3.48 Å) and 1 Sn at 3.06 Å", "Br4": "1 Sn at 2.69 Å, 1 In at 3.21 Å (Sn–Br–In 100°) and 2 Cs at 3.70 Å"}, "lowest_mixture_of_other_formulas": [{"formula": "InBr3", "space_group": "C2/m", "share_of_atoms": 0.444, "formation_energy_eV_per_atom": -1.007, "structure_is_from": "the Materials Project"}, {"formula": "Cs3In2Br9", "space_group": "P6_3/mmc", "share_of_atoms": 0.389, "formation_energy_eV_per_atom": -1.537, "structure_is_from": "Alexandria"}, {"formula": "Sn", "share_of_atoms": 0.167}], "energy_above_that_mixture_meV_per_atom": 75}, "notes_on_the_results": {"notes": ["DFT reaches this structure both by itself and after a learned potential has taken the relaxation's first steps. No distortion of lower symmetry was looked for, except any that an order of spins or orbitals brings, so the crystal may be unstable against one.", "Through its 5 Br, In shares edges with 4 In and 1 Sn, and corners with 4 In (In–Br–In 140 to 159°) and 3 Sn. Through its 5 Br, Sn shares an edge with 1 In, and corners with 3 In and 3 Sn (Sn–Br–Sn 155 to 179°). That count leaves out Cs.", "No moments survive from a start with parallel spins.", "The band gap is direct, at the zone-boundary point k = (0.5, 0.5, 0.5). The valence bands are as high at the zone-boundary point k = (0.5, 0, 0.5), to within 0.01 eV. Here k is in the reciprocal axes of the conventional cell."], "on_the_method": {"known_error": "On compounds with a large volume per atom in our tests, it missed measured formation enthalpies by 0.06 eV per atom and volumes by 1.7% on average. Its competing phases and elements may have used any of our builds. Put on one zero, their energies agreed within 0.13 meV per atom in nine of ten, but about one magnetic run in fifty ended in another state."}}, "run_times": {"relaxation_and_ground_state": ["The learned potential PET-MAD, first guess at the structure, which DFT may not use (12 atoms): 13 s on 4 vCPUs (AMD EPYC).", "r²SCAN+rVV10 single point, 3 runs (12 atoms): from 8 s (15 k-points) to 34 s (25 k-points, spin-polarised) on 4 vCPUs (Intel Xeon), summing to 65 s.", "r²SCAN+rVV10 relaxation, 2 runs (12 atoms): 31 s (25 k-points, 10 steps) and 54 s (100 k-points, 7 steps) on 16 vCPUs (Intel Xeon).", "r²SCAN+rVV10 relaxation (12 atoms, 15 k-points, 10 steps): 56 s on 4 vCPUs (Intel Xeon).", "r²SCAN+rVV10 single point with band energies, 2 runs (12 atoms, 25 k-points): 10 s (bands at 26 k-points) and 17 s (bands at 60 k-points) on 16 vCPUs (Intel Xeon).", "r²SCAN+rVV10+SOC single point with band energies, 2 runs (12 atoms, 15 k-points): 11 s (bands at 11 k-points) and 18 s (with a search for the band edges over many further k-points) on 16 vCPUs (AMD EPYC).", "Together these used 47 vCPU-minutes."]}}